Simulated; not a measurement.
{"formula": "TlBF4", "space_group": "Pnma", "property": "band gap under pressure", "method": {"name": "r²SCAN, from cells of slightly less and more volume with the shape and atoms relaxed, at 0 K", "program": "dft", "known_error": "In our tests of r²SCAN on nine mostly stiff crystals without moments, the gap's dE/d ln V was on average 1.0 eV from the measured one and its dE/dP 7 meV per GPa, though a soft crystal's error per GPa can be many times that."}, "notes": ["The slopes leave out spin–orbit coupling, which can change them.", "The remaining notes are on the crystal's structure and ground state.", "Without spin–orbit coupling, the gap in r²SCAN of a halide of Tl or Pb is typically about 10% too narrow.", "With spin–orbit coupling a gap in r²SCAN is usually too narrow, so it needn't be nearer the real one than the gap without."], "values": {"gap_slope_with_pressure_meV_per_GPa": -77.9, "gap_slope_with_log_volume_eV": 1.7, "least_direct_gap_slope_with_log_volume_eV": 2.0, "hydrostatic_bulk_modulus_GPa": 21.8}, "measured": ["Measured: bulk modulus 16.8 GPa."], "structure": {"cell": {"a": 9.136, "b": 5.56, "c": 7.265}, "sites": [["Tl", "4c", 0.1839, 0.25, 0.1653], ["B", "4c", 0.0655, 0.25, 0.6914], ["F", "4c", 0.1807, 0.25, 0.5641], ["F", "4c", 0.4305, 0.25, 0.8968], ["F", "8d", 0.0778, 0.0444, 0.8044]], "relaxed_in": "r²SCAN", "starting_structure": "a measured one from the Crystallography Open Database"}, "ground_state": {"method": "r²SCAN", "program": "dft", "energy_above_hull_meV_per_atom": 0, "band_gap_eV": 6.13, "band_gap_with_spin_orbit_eV": 5.81, "magnetic_order": "none"}, "notes_on_the_results": {"notes": ["With 2% less and more volume (steps of 0.02 in ln V), and the shape and atoms relaxed, the pressure changes by +0.46 and −0.41 GPa, which is a bulk modulus of 21.8 GPa. Each 1% of volume changes a by 0.25%, b by 0.33% and c by 0.42%.", "The r²SCAN gap changes by −35 meV when squeezed and by +33 meV when stretched, so dE/d ln V is 1.70 eV and dE/dP is −77.9 meV per GPa.", "The least direct gap changes by −41 meV when squeezed and by +39 meV when stretched, so its dE/d ln V is 2.00 eV and its dE/dP is −91.8 meV per GPa."]}, "run_times": {"this_property": ["r²SCAN relaxation in a fixed cell, 6 runs (24 atoms, 96 k-points): from 12 s (2 steps) to 26 s (5 steps) on 16 vCPUs (AMD EPYC), summing to 1.9 min.", "r²SCAN single point with band energies, 3 runs (24 atoms, bands at 29 k-points): from 7 s to 8 s (both of those: 24 k-points) on 16 vCPUs (AMD EPYC), summing to 23 s.", "Together these used 36 vCPU-minutes."]}}